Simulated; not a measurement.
{"formula": "Ti6Ru5Ir", "space_group": "Immm", "property": "Mössbauer parameters", "of": {"nucleus": "99Ru"}, "method": {"name": "r²SCAN", "program": "dft", "known_error": "In our tests its isomer shifts missed 11 measured ones by 0.06 mm/s on average, of a range of 1.9."}, "notes": ["The parameters are for atoms at rest. Velocities are for the γ ray of 89.4 keV. The coupling is eQVzz, for the excited level's tabulated quadrupole moment Q of +231 mb (Stone, IAEA, INDC(NDS)-0833, 2021). A site's number counts its element's sites in the structure's order.", "The isomer shift is against Ru metal, from the density at the nucleus by a straight line that is fitted to the measured shifts of 11 sites. Four of those are complex ions, which we calculated in salts of our own choice. We haven't compared this nucleus's calculated couplings with measured ones.", "Spin–orbit coupling is left out, which can move the gradients at and beside Ir. In our tests it moved some heavy elements' by next to nothing, and Bi's in Bi₂Se₃ by over half."], "values": {"sites": {"Ru1": {"isomer_shift_mm_per_s": -0.01, "quadrupole_coupling_mm_per_s": 0.32, "Vzz_1e21_V_per_m2": 4.18, "asymmetry": 0.15, "Vzz_axis": "along b"}, "Ru2": {"isomer_shift_mm_per_s": 0.03, "quadrupole_coupling_mm_per_s": -0.06, "Vzz_1e21_V_per_m2": -0.8, "asymmetry": 0.34, "Vzz_axis": "along b"}, "Ru3": {"isomer_shift_mm_per_s": 0.0, "quadrupole_coupling_mm_per_s": -0.16, "Vzz_1e21_V_per_m2": -2.09, "asymmetry": 0.13, "Vzz_axis": "along b"}}, "mean_isomer_shift_mm_per_s": 0.01}, "structure": {"cell": {"a": 4.341, "b": 6.137, "c": 13.02}, "sites": [["Ti", "4g", 0, 0.2465, 0], ["Ti", "8l", 0, 0.2517, 0.3318], ["Ru", "2b", 0, 0.5, 0.5], ["Ru", "4i", 0, 0, 0.167], ["Ru", "4j", 0.5, 0, 0.3343], ["Ir", "2c", 0.5, 0.5, 0]], "relaxed_in": "r²SCAN", "starting_structure": "a calculated one from the Alexandria database"}, "ground_state": {"method": "r²SCAN", "program": "dft", "energy_above_hull_meV_per_atom": 0, "magnetic_order": "none"}, "notes_on_the_results": {"notes": ["By Löwdin's projections, Ru1's d orbitals hold 7.43 electrons, and dxy + dx²−y² − (dxz + dyz)/2 − dz² is +0.03, with z along the axis of Vzz; Ru2's d orbitals hold 7.42 electrons, and dxy + dx²−y² − (dxz + dyz)/2 − dz² is −0.01, with z along the axis of Vzz; Ru3's d orbitals hold 7.43 electrons, and dxy + dx²−y² − (dxz + dyz)/2 − dz² is −0.01, with z along the axis of Vzz. These counts move charge from anions to cations, so they compare only between sites with like neighbours, and to about 0.03 electron. A positive imbalance makes Vzz more positive, but uneven p orbitals, which aren't counted, often outweigh it."]}, "run_times": {"this_property": ["r²SCAN single point with electric field gradients, 2 runs (12 atoms): 11 s (540 k-points) and 16 s (1,125 k-points) on 16 vCPUs (AMD EPYC).", "r²SCAN single point (12 atoms, 540 k-points): 12 s on 16 vCPUs (AMD EPYC).", "Together these used 10 vCPU-minutes."]}}